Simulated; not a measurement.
{"formula": "Pb5Al3F19", "space_group": "I4cm", "property": "orbital make-up of the electronic states", "method": {"name": "r²SCAN, with Löwdin's projections of the states", "program": "our DFT code", "known_error": "In our tests on 61 crystals, our DFT code and VASP agreed within 0.05 eV on a centre and 1 point on a share nine times in ten, but another choice of orbitals often changes a share by 10 to 60% of itself, and typically moves a centre by 0.1 eV, or by 0.3 for an early metal's d and 0.7 for a metal's p."}, "notes": ["Our DFT code projects the states on free atoms' orbitals, made orthogonal by Löwdin's method, and our own script averages over energy, so counts and shares are approximate.", "A shell's centre is the mean energy of the middle 80% of its filled states, over all its element's atoms, and its marks are the means around their 10% and 90% points. Its count includes its share of the bonds, so a formally empty shell has one too.", "What a shell has below the lowest energy that is counted, as in the 2s bands of N, O and F, is left out, so its count can be short.", "Energies are from the valence-band top, and states are counted down to −12 eV, or −17 for Pb 6s. A shell may have gaps between its marks, so its centre is a mean and needn't be a level. Weight in a distant band can pull a mark far out, and the centre too.", "The shares of the highest filled and the lowest empty state are means over any states that are degenerate with them. Those within 0.3 eV can differ, since a flatter band nearby can outweigh that state.", "The rest of the states lies in shells that aren't named, such as most elements' outer s, or in no orbital, as between the atoms.", "These states are calculated without spin–orbit coupling, which would split Pb 6p.", "The remaining notes are on the crystal's structure and ground state.", "Without spin–orbit coupling, the gap in r²SCAN of a halide of Tl or Pb is typically about 10% too narrow.", "With spin–orbit coupling a gap in r²SCAN is usually too narrow, so it needn't be nearer the real one than the gap without."], "caution": "The crystal's structure or ground state is in some doubt; see the notes after the results.", "structure": {"cell": {"a": 14.113, "c": 7.445}, "sites": [["Pb", "4b", 0.5, 0, 0], ["Pb", "16d", 0.0747, 0.2234, 0.1165], ["Al", "4a", 0, 0, 0.4456], ["Al", "8c", 0.1609, 0.6609, 0.1543], ["F", "4a", 0, 0, 0.1998], ["F", "8c", 0.0782, 0.5782, 0.2498], ["F", "8c", 0.1165, 0.6165, 0.6251], ["F", "8c", 0.2443, 0.7443, 0.071], ["F", "16d", 0.0529, 0.1148, 0.4537], ["F", "16d", 0.067, 0.3069, 0.4955], ["F", "16d", 0.1132, 0.2488, 0.8052]], "relaxed_in": "r²SCAN", "starting_structure": "a measured one from the Crystallography Open Database"}, "values": {"filled_shells": {"Pb 6s": {"electrons_per_atom": 1.9, "centre_eV": -4.15, "lower_mark_eV": -6.5, "upper_mark_eV": -0.4}, "Pb 6p": {"electrons_per_atom": 0.6, "centre_eV": -3.33, "lower_mark_eV": -4.5, "upper_mark_eV": -1.4}, "Al 3p": {"electrons_per_atom": 0.5, "centre_eV": -4.25, "lower_mark_eV": -6.0, "upper_mark_eV": -3.0}, "F 2p": {"electrons_per_atom": 5.6, "centre_eV": -2.78, "lower_mark_eV": -4.9, "upper_mark_eV": -1.4}}, "shares_within_0.3_eV_of_the_valence_band_top_percent": {"F 2p": 57, "Pb 6s": 40, "Pb 6p": 1, "the rest": 2}, "shares_within_0.3_eV_of_the_conduction_band_bottom_percent": {"Pb 6p": 78, "F 2p": 8, "Al 3p": 1, "Pb 6s": 1, "the rest": 12}, "shares_of_the_highest_filled_state_percent": {"F 2p": 54, "Pb 6s": 43, "Pb 6p": 1, "the rest": 1}, "shares_of_the_lowest_empty_state_percent": {"Pb 6p": 78, "F 2p": 8, "Pb 6s": 1, "Al 3p": 1, "the rest": 13}}, "ground_state": {"method": "r²SCAN", "program": "our DFT code", "energy_above_hull_meV_per_atom": 2, "magnetic_order": "none"}, "notes_on_the_results": {"notes": ["The remaining notes are on the crystal's structure and ground state.", "The ground state's band edges weren't searched for again with spin–orbit coupling, so its gap with that may be too wide."]}, "run_times": {"this_property": ["Our DFT code, r²SCAN single point with density of states (54 atoms, 4×4×4 k-mesh, 9×9×9 k-mesh for the density of states): 4.4 min on 16 vCPUs (AMD EPYC)."]}}